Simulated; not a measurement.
{"formula": "Mg3PdIn3", "space_group": "P6_3/mmc", "property": "Bader charges", "method": {"name": "r²SCAN, with Bader's analysis of the density", "program": "our DFT code", "known_error": "In our tests on over 100 crystals, our DFT code's and VASP's mean charges of an element differed by 0.01 e in the median, and by about 0.3 e at most, in perchlorates, where our DFT code's match a calculation with all the electrons."}, "notes": ["A Bader charge is not an oxidation state: in a salt it's usually smaller, and in an alloy it also counts how the atoms share the space.", "Our own script averages the atoms' charges, and gives any maximum of the density on a bond between two like atoms of a non-metal or metalloid to those atoms.", "Electrons between the atoms, as in an electride, count as an atom's unless the density has a maximum there."], "structure": {"cell": {"a": 8.75, "c": 4.488}, "sites": [["Mg", "6h", 0.556, 0.112, 0.25], ["Pd", "2c", "1/3", "2/3", 0.25], ["In", "6h", 0.1466, 0.2932, 0.25]], "relaxed_in": "r²SCAN", "starting_structure": "a calculated one from the Alexandria database"}, "values": {"mean_charges_e": {"Mg": 1.45, "Pd": -2.99, "In": -0.46}, "mean_basin_volumes_Å3": {"Mg": 7.3, "Pd": 38.0, "In": 29.7}}, "ground_state": {"method": "r²SCAN", "program": "our DFT code", "energy_above_hull_meV_per_atom": 64, "magnetic_order": "none"}, "run_times": {"this_property": ["Our DFT code, r²SCAN single point with Bader charges (14 atoms, 396 k-points): 49 s on 4 vCPUs (Intel Xeon)."]}}